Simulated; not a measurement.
{"subject": "A step of wet etching: the Ge–Ge bond of GeH(OH)₂–GeH₃, attacked in water by HF₂⁻ with NH₄⁺, with 3 further water molecules", "context": "The cluster is a free molecule that stands for one site of germanium, with no lattice to hold it. The etchant is met in buffered HF. Clusters and etchants are crossed systematically, so this needn't be a workable etch, and one step's rate isn't a film's etch rate.", "cluster_smiles": "[OH][GeH:1]([OH])[GeH3:2]", "etchant_smiles": "[F-:3].F.[NH4+]", "numbered_atoms": "1 is the centre, 2 leaves it, and 3 or an atom like it attacks. Protons on N, O, S and halogens are free to move, so the names are of the starting forms.", "total_charge": 0, "method": {"search": "A learned potential (OrbMol-v2), with a correction for the solvent that we fitted to DFT, searched at random for the complexes, intermediates and saddles, with protons passing directly or by way of the other molecules. It kept only paths on which the named etchant breaks the named bond, though a water may bind the centre too, and which leave the cluster's other bonds whole. So an attack by another of the molecules, on another bond or on a capping group may be faster. Most of that search ran on a quicker network that we taught to copy the potential, which then refined the lowest. All structures are closed shells, so no path by way of radicals, or of the solid's own electrons and holes, was searched.", "structures_and_vibrations": "B3LYP-D4 in PySCF, in a C-PCM continuum of water with SMD's radii (but at least 2 Å for metals), then converged the lowest candidates, followed each saddle downhill to both its ends by relaxations in short steps, and gave the vibrations, by differences of its forces. Its basis is def2-SVP on H to F, and def2-TZVP on heavier atoms without the main groups' f functions, with diffuse functions on N, chalcogens and halogens. Every structure, vibration and energy here is from DFT or beyond. ", "energies": "Final energies are single points by PySCF, in the def2-TZVPD basis with density fitting, in SMD's continuum of water at 25 °C, with SMD18's radii for Br and I and at least 2 Å for each metal. Elements past Kr have def2's scalar-relativistic core potentials, and there is no other relativity, no spin–orbit coupling and no counterpoise correction. The second continuum is C-PCM, with 1.2 times the van der Waals radii (1.32 Å for H, and at least 2.4 Å for metals) and no surface tensions. The values in a vacuum are on the same structures. There most ions with two or more negative charges don't bind their last electrons, which only the basis holds in. CCSD(T) is a composite estimate of its basis limit in a vacuum, with ωB97M-V's solvation energy added: Hartree–Fock in quadruple zeta, MP2's correlation extrapolated from triple and quadruple zeta (both by PySCF), and Psi4's DLPNO-CCSD(T) less its local MP2 in triple zeta, with its normal cut-offs, but for a tight one on pairs and looser ones on triples. The bases are jun-cc-pV(n+d)Z for H, B to F and Al to Cl, cc-pwCVnZ for the d block, and aug-cc-pwCVnZ less its highest diffuse shell for the heavier p block, with core potentials from Cu on. The d block's outer cores and the heavier p block's d shells are correlated, and other cores are frozen. On 14 small reactions of ours, the local approximation was 0.014 eV (0.6% of their mean size) from canonical CCSD(T) on average, and at most 0.04 eV (3%), and bound every complex a little too weakly.", "charges_and_bond_orders": "Charges, Wiberg's bond orders (both in intrinsic atomic orbitals) and frontier levels are ωB97M-V's in SMD. Atoms are numbered by their lines in that point's own structure, and angles are in degrees.", "free_energies": "A free energy adds to each method's energy the zero-point and thermal terms of a rigid rotor and harmonic oscillator, with Grimme's free-rotor entropy for soft modes, at 1 mol/L. Each state is the lowest arrangement that was found for it, with no symmetry number or entropy of conformers, so values are for one bond. Changes of conformer and of hydrogen bonds, the moves of protons away from an intermediate's centre or within the reactants' and products' complexes, and a metal's uptake of water are all taken to be fast.", "barriers_and_rates": "The barrier is the largest rise in free energy along the path, from the separate reactants, their complex, or any intermediate that is reached before that rise's top. B3LYP-D4, with estimated thermal terms, judges which minima off the path are so reached. But where such a minimum seemed deep enough to raise the barrier, and its way in lay within about 30 kJ/mol of that top, ωB97M-V at 25 °C settles it for all methods. Every method's barrier is along the path that is lowest by ωB97M-V, which needn't be its own lowest. Rates are Eyring's, with no tunnelling or recrossing. The continuum is that of pure water at 25 °C at every temperature, which is a rough stand-in for a hot or concentrated bath, and its own entropy is counted in the energy. Bringing molecules together costs a gas's entropy here, so a barrier from the separate reactants probably grows too fast with temperature, by roughly 15 kJ/mol in 100 K, and these rates give no reliable activation energy."}, "known_errors": "These calculations missed their check against measurements, in every method. On 31 measured rates of molecules in water, ωB97M-V's barriers are 13 kJ/mol (17%) off on average, which is over a hundredfold in rate. It orders 49 of 53 clearly different pairs of molecules' rates rightly, but its differences are about as far off as the measured ones are large. Against 19 etch rates of Si, Ge and their compounds, each taken as one site's barrier, it's 27 kJ/mol (30%) off, and orders only 16 of 21 clear pairs rightly, so it doesn't predict selectivities. Its 22 activation energies are 30 kJ/mol (51%) too low on average. No molecule tested an oxidation, fluoride's attack on Si, or any bond of Si or Ge but Si–O, and nothing tested HfO₂, ZrO₂, a low-k film or any III–V compound but AlN. For bonds of Ge, ωB97M-V rightly makes SiGe slower than Si in TMAH, but with a barrier 40 kJ/mol (46%) too high. That of Ge in H₂O₂ is 57 (83%) too high, which wrongly makes it slower than Si there, though it really etches far faster. In our own tests, three new searches in place of the one, with an earlier and less thorough way of following them up, moved 102 barriers by 4 kJ/mol (6%) on average, 13 of them by over 10, and by at most 26. Converging and vibrating the structures again in a triple-zeta basis on every atom moved 21 smaller cases' barriers by 1.2 kJ/mol (1.4%) on average, and by at most 4. The forces leave out the grid's response. Adding it, on a finer grid, moved 34 structures' free energies by 0.3 kJ/mol on average (0.4% of a typical barrier), and by at most 3.", "separate_reactants": {"about": "The zero of every level is the cluster alone at 1 mol/L, and the etchant together with its waters at 1 mol/L, each in the continuum. That leaves out the coming together of HF₂⁻ and NH₄⁺ from a dilute bath, whose free energy is +11 kJ/mol by ωB97M-V at 1 mol/L, from three waters round each.", "cluster": {"centre": "Ge2", "centre's_charge": 1.05, "centre's_neighbours": [{"atoms": "Ge2–Ge4", "group": "GeH₃, which leaves", "length_ang": 2.439, "bond_order": 0.94, "charge": 0.25}, {"atoms": "Ge2–O1", "group": "OH", "length_ang": 1.823, "bond_order": 0.74, "charge": -0.89, "hydrogen_bonds_accepted": 0, "angle_from_the_leaving_atom": 111}, {"atoms": "Ge2–O3", "group": "OH", "length_ang": 1.823, "bond_order": 0.74, "charge": -0.89, "hydrogen_bonds_accepted": 0, "angle_from_the_leaving_atom": 111}, {"atoms": "Ge2–H6", "group": "H", "length_ang": 1.534, "bond_order": 0.93, "charge": -0.1, "angle_from_the_leaving_atom": 121}], "highest_filled_eV": -9.793, "lowest_empty_eV": 1.009}, "etchant_with_its_waters": {"molecules": "HF₂⁻ + NH₄⁺ + 3 H₂O", "highest_filled_eV": -11.541}}, "mechanism": "associative: the centre takes a new group, and the bond breaks afterwards", "lowest_path_found": [{"point": "the reactants' complex", "molecules": "Ge₂H₆O₂ + HF₂⁻ + NH₄⁺ + 3 H₂O", "free_energy_at_25_C_kJ_per_mol": {"ωB97M-V": 18.3, "PBE0-D3(BJ)": 14.1, "r²SCAN-D4": 9.9, "LC-ωPBE-D3(BJ)": 22.0, "ωB97M-V in C-PCM": 15.2}, "energy_without_thermal_terms_by_ωB97M-V_kJ_per_mol": -50.5, "centre": "Ge2", "centre's_charge": 1.03, "centre's_neighbours": [{"atoms": "Ge2–Ge4", "group": "GeH₃, which leaves", "length_ang": 2.438, "bond_order": 0.94, "charge": 0.26}, {"atoms": "Ge2–O1", "group": "OH", "length_ang": 1.823, "bond_order": 0.73, "charge": -0.86, "hydrogen_bonds_accepted": 1, "angle_from_the_leaving_atom": 110}, {"atoms": "Ge2–O3", "group": "OH", "length_ang": 1.821, "bond_order": 0.74, "charge": -0.86, "hydrogen_bonds_accepted": 1, "angle_from_the_leaving_atom": 110}, {"atoms": "Ge2–H12", "group": "H", "length_ang": 1.534, "bond_order": 0.93, "charge": -0.09, "angle_from_the_leaving_atom": 121}]}, {"point": "saddle 1", "what": "Between the two ends of its descents, Ge2–F5 forms.", "unstable_mode_per_cm": "78i", "that_mode_mostly_changes": ["Ge2–F5"], "free_energy_at_25_C_kJ_per_mol": {"ωB97M-V": 44.2, "PBE0-D3(BJ)": 47.0, "r²SCAN-D4": 40.6, "LC-ωPBE-D3(BJ)": 46.1, "ωB97M-V in C-PCM": 42.8}, "energy_without_thermal_terms_by_ωB97M-V_kJ_per_mol": -11.8, "centre": "Ge2", "centre's_charge": 1.03, "centre's_neighbours": [{"atoms": "Ge2–Ge4", "group": "GeH₃, which leaves", "length_ang": 2.425, "bond_order": 0.95, "charge": 0.28}, {"atoms": "Ge2–O1", "group": "OH", "length_ang": 1.872, "bond_order": 0.65, "charge": -0.86, "hydrogen_bonds_accepted": 1, "angle_from_the_leaving_atom": 107}, {"atoms": "Ge2–O3", "group": "OH", "length_ang": 1.827, "bond_order": 0.73, "charge": -0.89, "hydrogen_bonds_accepted": 0, "angle_from_the_leaving_atom": 112}, {"atoms": "Ge2–F5", "group": "F", "length_ang": 2.461, "bond_order": 0.14, "charge": -0.68, "hydrogen_bonds_accepted": 2, "angle_from_the_leaving_atom": 78}, {"atoms": "Ge2–H12", "group": "H", "length_ang": 1.534, "bond_order": 0.9, "charge": -0.12, "angle_from_the_leaving_atom": 124}]}, {"point": "intermediate 1", "what": "an adduct", "molecules": "Ge₂H₆O₂F⁻ + HF + NH₄⁺ + 3 H₂O", "free_energy_at_25_C_kJ_per_mol": {"ωB97M-V": 39.6, "PBE0-D3(BJ)": 42.4, "r²SCAN-D4": 35.4, "LC-ωPBE-D3(BJ)": 43.1, "ωB97M-V in C-PCM": 37.2}, "energy_without_thermal_terms_by_ωB97M-V_kJ_per_mol": -23.5, "centre": "Ge2", "centre's_charge": 1.06, "centre's_neighbours": [{"atoms": "Ge2–Ge4", "group": "GeH₃, which leaves", "length_ang": 2.434, "bond_order": 0.94, "charge": 0.25}, {"atoms": "Ge2–O1", "group": "OH", "length_ang": 1.993, "bond_order": 0.49, "charge": -0.82, "hydrogen_bonds_accepted": 1, "angle_from_the_leaving_atom": 94}, {"atoms": "Ge2–O3", "group": "OH", "length_ang": 1.853, "bond_order": 0.66, "charge": -0.81, "hydrogen_bonds_accepted": 2, "angle_from_the_leaving_atom": 117}, {"atoms": "Ge2–F6", "group": "F", "length_ang": 1.995, "bond_order": 0.36, "charge": -0.66, "hydrogen_bonds_accepted": 1, "angle_from_the_leaving_atom": 89}, {"atoms": "Ge2–H12", "group": "H", "length_ang": 1.536, "bond_order": 0.9, "charge": -0.12, "angle_from_the_leaving_atom": 129}]}, {"point": "saddle 2", "what": "Between the two ends of its descents, Ge2–Ge4 breaks.", "unstable_mode_per_cm": "75i", "that_mode_mostly_changes": ["Ge2–Ge4"], "free_energy_at_25_C_kJ_per_mol": {"ωB97M-V": 132.7, "PBE0-D3(BJ)": 131.5, "r²SCAN-D4": 127.5, "LC-ωPBE-D3(BJ)": 152.2, "ωB97M-V in C-PCM": 127.2}, "energy_without_thermal_terms_by_ωB97M-V_kJ_per_mol": 72.8, "centre": "Ge2", "centre's_charge": 1.5, "centre's_neighbours": [{"atoms": "Ge2–Ge4", "group": "GeH₃, which leaves", "length_ang": 3.457, "bond_order": 0.14, "charge": -0.36}, {"atoms": "Ge2–O1", "group": "OH", "length_ang": 1.782, "bond_order": 0.78, "charge": -0.84, "hydrogen_bonds_accepted": 1, "angle_from_the_leaving_atom": 92}, {"atoms": "Ge2–O3", "group": "OH", "length_ang": 1.793, "bond_order": 0.75, "charge": -0.85, "hydrogen_bonds_accepted": 1, "angle_from_the_leaving_atom": 73}, {"atoms": "Ge2–F5", "group": "F", "length_ang": 1.805, "bond_order": 0.57, "charge": -0.58, "hydrogen_bonds_accepted": 1, "angle_from_the_leaving_atom": 165}, {"atoms": "Ge2–H12", "group": "H", "length_ang": 1.515, "bond_order": 0.89, "charge": -0.06, "angle_from_the_leaving_atom": 74}]}, {"point": "intermediate 2", "what": "an intermediate with the bond broken and a new group on the centre", "molecules": "GeH₃O₂F + GeH₃⁻ + F⁻ + NH₄⁺ + H₃O⁺ + 2 H₂O", "free_energy_at_25_C_kJ_per_mol": {"ωB97M-V": 124.9, "PBE0-D3(BJ)": 118.2, "r²SCAN-D4": 110.4, "LC-ωPBE-D3(BJ)": 141.4, "ωB97M-V in C-PCM": 129.9}, "energy_without_thermal_terms_by_ωB97M-V_kJ_per_mol": 62.3, "centre": "Ge2", "centre's_charge": 1.55, "centre's_neighbours": [{"atoms": "Ge2–Ge4", "group": "GeH₃, which leaves", "length_ang": 4.308, "bond_order": 0, "charge": -0.35}, {"atoms": "Ge2–O1", "group": "OH", "length_ang": 1.779, "bond_order": 0.78, "charge": -0.85, "hydrogen_bonds_accepted": 1, "angle_from_the_leaving_atom": 89}, {"atoms": "Ge2–O3", "group": "OH", "length_ang": 1.777, "bond_order": 0.79, "charge": -0.85, "hydrogen_bonds_accepted": 1, "angle_from_the_leaving_atom": 45}, {"atoms": "Ge2–F5", "group": "F", "length_ang": 1.779, "bond_order": 0.61, "charge": -0.59, "hydrogen_bonds_accepted": 0, "angle_from_the_leaving_atom": 75}, {"atoms": "Ge2–H12", "group": "H", "length_ang": 1.516, "bond_order": 0.91, "charge": -0.07, "angle_from_the_leaving_atom": 156}], "imaginary_modes_counted_as_real_per_cm": ["8i"]}, {"point": "saddle 3", "what": "Between the two ends of its descents, H22 moves from O8 to Ge4.", "unstable_mode_per_cm": "982i", "that_mode_mostly_changes": ["O8–H22", "Ge4–H22"], "free_energy_at_25_C_kJ_per_mol": {"ωB97M-V": 126.2, "PBE0-D3(BJ)": 118.5, "r²SCAN-D4": 107.8, "LC-ωPBE-D3(BJ)": 135.9, "ωB97M-V in C-PCM": 122.8}, "energy_without_thermal_terms_by_ωB97M-V_kJ_per_mol": 73.1, "centre": "Ge2", "centre's_charge": 1.54, "centre's_neighbours": [{"atoms": "Ge2–Ge4", "group": "GeH₃, which leaves", "length_ang": 7.204, "bond_order": 0, "charge": -0.16}, {"atoms": "Ge2–O1", "group": "OH", "length_ang": 1.761, "bond_order": 0.85, "charge": -0.9, "hydrogen_bonds_accepted": 0, "angle_from_the_leaving_atom": 66}, {"atoms": "Ge2–O3", "group": "OH", "length_ang": 1.767, "bond_order": 0.83, "charge": -0.89, "hydrogen_bonds_accepted": 0, "angle_from_the_leaving_atom": 70}, {"atoms": "Ge2–F5", "group": "F", "length_ang": 1.802, "bond_order": 0.56, "charge": -0.59, "hydrogen_bonds_accepted": 1, "angle_from_the_leaving_atom": 74}, {"atoms": "Ge2–H12", "group": "H", "length_ang": 1.516, "bond_order": 0.91, "charge": -0.08, "angle_from_the_leaving_atom": 178}], "other_changing_bonds": [{"atoms": "Ge4–H22", "length_ang": 1.909, "bond_order": 0.49}, {"atoms": "O8–H22", "length_ang": 1.194, "bond_order": 0.43}]}, {"point": "the products' complex", "molecules": "GeH₃O₂F₂⁻ + GeH₄ + NH₄⁺ + 3 H₂O", "free_energy_at_25_C_kJ_per_mol": {"ωB97M-V": -10.6, "PBE0-D3(BJ)": 8.3, "r²SCAN-D4": -8.9, "LC-ωPBE-D3(BJ)": -1.7, "ωB97M-V in C-PCM": -15.9}, "energy_without_thermal_terms_by_ωB97M-V_kJ_per_mol": -71.6, "centre": "Ge2", "centre's_charge": 1.53, "centre's_neighbours": [{"atoms": "Ge2–Ge4", "group": "GeH₄, which leaves", "length_ang": 4.57, "bond_order": 0, "charge": 0.39}, {"atoms": "Ge2–O1", "group": "OH", "length_ang": 1.815, "bond_order": 0.7, "charge": -0.85, "hydrogen_bonds_accepted": 1}, {"atoms": "Ge2–O3", "group": "OH", "length_ang": 1.816, "bond_order": 0.7, "charge": -0.85, "hydrogen_bonds_accepted": 1}, {"atoms": "Ge2–F5", "group": "F", "length_ang": 1.903, "bond_order": 0.43, "charge": -0.64, "hydrogen_bonds_accepted": 1}, {"atoms": "Ge2–F6", "group": "F", "length_ang": 1.889, "bond_order": 0.46, "charge": -0.67, "hydrogen_bonds_accepted": 0}, {"atoms": "Ge2–H12", "group": "H", "length_ang": 1.526, "bond_order": 0.86, "charge": -0.13}]}], "barrier": {"at_25_C_kJ_per_mol": {"ωB97M-V": 132.7, "PBE0-D3(BJ)": 131.5, "r²SCAN-D4": 127.5, "LC-ωPBE-D3(BJ)": 152.2, "ωB97M-V in C-PCM": 129.9}, "range_over_the_methods_kJ_per_mol": 24.7, "that_range_as_percent_of_ωB97M-V's_barrier": 19, "by_ωB97M-V_it_runs": "from the separate reactants to saddle 2", "its_parts_by_ωB97M-V_kJ_per_mol": {"energy_in_a_vacuum": 60.6, "the_continuum": 12.2, "zero_point_energy": 5.8, "thermal_enthalpy": -1.7, "minus_T_times_entropy": 55.8}, "the_same_rise_by_the_structures'_B3LYP-D4_kJ_per_mol": 144.9}, "rates": [{"celsius": 25, "barrier_by_ωB97M-V_kJ_per_mol": 132.7, "log10_of_the_rate_per_second_with_1_mol_per_L_of_etchant_with_its_parts_together": {"ωB97M-V": -10.5, "PBE0-D3(BJ)": -10.2, "r²SCAN-D4": -9.5, "LC-ωPBE-D3(BJ)": -13.9, "ωB97M-V in C-PCM": -10.0}}, {"celsius": 80, "barrier_by_ωB97M-V_kJ_per_mol": 143.4, "log10_of_the_rate_per_second_with_1_mol_per_L_of_etchant_with_its_parts_together": {"ωB97M-V": -8.3, "PBE0-D3(BJ)": -8.2, "r²SCAN-D4": -7.6, "LC-ωPBE-D3(BJ)": -11.2, "ωB97M-V in C-PCM": -8.0}}], "net_reaction": {"about": "That bond's reaction with the neutral reagent, between separate molecules in the continuum with no explicit water, each at 1 mol/L but for water, which is pure. Against eight measured equilibria, ωB97M-V's net reactions are 28 kJ/mol (109%) too favourable for the four in which HF replaces a borate's OH, and 6 (47%) off on average for the rest. Against the NBS tables (Wagman et al., J. Phys. Chem. Ref. Data 11, Suppl. 2, 1982), ωB97M-V in SMD hydrates a lone HF 14 kJ/mol (43%) too weakly, and a water 4 kJ/mol (16%) too strongly, which by itself makes the side with HF too high.", "smiles": "F + [OH][GeH]([OH])[GeH3] >> [GeH4] + [OH][GeH]([OH])[F]", "free_energy_at_25_C_kJ_per_mol": {"ωB97M-V": -50.1, "PBE0-D3(BJ)": -37.2, "r²SCAN-D4": -51.2, "LC-ωPBE-D3(BJ)": -47.0, "CCSD(T)": -43.2, "ωB97M-V in C-PCM": -51.4}, "energy_without_thermal_terms_by_ωB97M-V_kJ_per_mol": -40.7}, "other_saddles_or_held_points": {"about": "These are the structures' own B3LYP-D4 energies, with no thermal terms, above the reactants' complex. None is on the paths above.", "list": [{"between": ["the reactants' complex", "an adduct"], "is_a_saddle": false, "energy_kJ_per_mol": 87.7, "changing_bonds_ang": ["Ge–N 3.51"]}, {"between": ["the products' complex", "intermediate 1"], "is_a_saddle": true, "energy_kJ_per_mol": 155.3, "changing_bonds_ang": ["Ge–Ge 3.15", "F–H 1.00"]}]}, "starts_in_the_search": 8996, "series": ["Ge–GeH₃, with H or OH on the centre, in which what changes is the number of OH groups on the centre", "GeH(OH)₂–GeH₃ with each etchant"], "structures_ang": {"the separate cluster": ["O -1.047 -1.792 -0.688", "Ge -0.960 -0.060 -0.128", "O -1.459 -0.061 1.626", "Ge 1.295 0.834 -0.391", "H -0.234 -2.281 -0.481", "H -2.161 0.590 -0.828", "H -0.713 -0.266 2.212", "H 1.329 2.286 0.114", "H 2.259 -0.032 0.440", "H 1.692 0.783 -1.876"], "the reactants' complex": ["O 0.751 -1.580 -0.761", "Ge 0.257 -0.514 -2.156", "O 0.047 1.164 -1.480", "Ge -1.854 -1.302 -3.089", "F -1.096 -1.500 1.221", "F 0.249 -0.760 2.926", "N 2.443 -0.412 1.137", "O -0.279 1.947 2.387", "O -1.973 0.899 0.387", "O 1.732 2.234 0.448", "H 0.023 -1.657 -0.099", "H 1.520 -0.426 -3.022", "H -0.750 1.182 -0.898", "H -2.344 -0.310 -4.159", "H -1.650 -2.690 -3.722", "H -2.887 -1.396 -1.953", "H -0.405 -1.133 2.123", "H 2.380 0.609 0.918", "H 3.416 -0.707 1.256", "H 1.896 -0.594 1.994", "H 1.978 -0.930 0.355", "H -0.038 1.061 2.726", "H -0.982 1.746 1.733", "H -2.925 0.945 0.216", "H -1.786 -0.031 0.660", "H 1.065 2.257 1.173", "H 1.211 1.902 -0.322"], "saddle 1": ["O 0.766 -1.115 -2.408", "Ge 0.245 -1.145 -0.611", "O -1.569 -1.083 -0.821", "Ge 0.982 -3.258 0.325", "F -0.430 -0.933 1.747", "F 1.352 2.313 2.560", "N -1.251 1.592 1.461", "O 1.660 -0.058 2.832", "O -1.636 2.311 -1.261", "O -0.480 1.066 -3.428", "H 0.575 -1.949 -2.865", "H 0.836 0.221 -0.241", "H -1.782 -0.652 -1.663", "H -0.222 -3.991 0.941", "H 2.040 -2.994 1.411", "H 1.601 -4.138 -0.780", "H 1.526 1.302 2.674", "H -2.103 1.837 1.973", "H -0.454 2.121 1.847", "H -1.370 1.828 0.450", "H -1.036 0.565 1.576", "H 2.417 -0.383 2.319", "H 0.836 -0.471 2.402", "H -1.514 3.261 -1.406", "H -1.185 1.874 -2.027", "H 0.017 0.258 -3.132", "H 0.177 1.621 -3.873"], "intermediate 1": ["O -1.075 -1.478 2.737", "Ge -1.379 -0.435 1.066", "O 0.132 0.587 1.390", "Ge -1.095 -2.370 -0.383", "F 1.008 -2.595 3.002", "F -1.574 0.715 -0.552", "N 0.424 2.870 -0.182", "O 2.304 -0.310 -0.080", "O 1.785 1.429 -2.196", "O -0.661 0.398 -3.004", "H -1.282 -0.969 3.537", "H -2.675 0.183 1.613", "H 0.418 0.488 2.312", "H 0.181 -2.188 -1.225", "H -2.300 -2.468 -1.338", "H -0.984 -3.672 0.431", "H 0.085 -2.089 2.893", "H 0.278 2.101 0.514", "H -0.486 3.214 -0.502", "H 0.951 2.464 -0.994", "H 0.955 3.642 0.234", "H 2.082 -1.212 -0.357", "H 1.531 -0.024 0.463", "H 0.972 1.035 -2.593", "H 2.063 0.767 -1.520", "H -0.620 -0.554 -3.180", "H -1.036 0.470 -2.089"], "saddle 2": ["O 0.176 -1.385 -0.259", "Ge 1.295 -0.419 -1.254", "O 1.124 1.341 -0.958", "Ge 3.280 0.318 1.479", "F 0.476 -0.428 -2.862", "F -1.061 0.890 2.899", "N -1.481 1.750 0.237", "O -2.409 -0.733 -0.744", "O 0.194 -1.105 2.433", "O -2.230 -0.600 -3.440", "H -0.783 -1.179 -0.438", "H 2.630 -1.088 -1.507", "H 1.722 1.514 -0.194", "H 2.827 -0.523 2.774", "H 4.575 -0.573 1.200", "H 4.042 1.435 2.327", "H -0.515 0.030 2.707", "H -2.008 0.934 -0.139", "H -1.359 1.615 1.257", "H -1.982 2.624 0.049", "H -0.546 1.760 -0.218", "H -2.497 -0.753 -1.732", "H -3.117 -1.291 -0.389", "H 1.132 -0.920 2.649", "H 0.199 -1.234 1.446", "H -1.254 -0.574 -3.382", "H -2.431 -1.405 -3.941"], "intermediate 2": ["O 0.021 -1.105 -2.268", "Ge -1.673 -0.562 -2.277", "O -2.055 0.497 -0.901", "Ge -1.776 -1.056 2.002", "F -2.623 -2.042 -2.010", "F 2.695 -0.242 0.240", "N 1.150 1.283 1.866", "O 0.995 -2.298 -0.110", "O -0.072 2.356 -0.512", "O 1.734 0.834 -1.658", "H 0.297 -1.616 -1.445", "H -2.045 0.060 -3.609", "H -2.027 0.016 -0.009", "H -2.787 -1.678 3.067", "H -0.856 -0.338 3.107", "H -0.845 -2.365 1.939", "H 2.221 0.353 -0.799", "H 1.651 1.891 2.522", "H 0.658 1.853 1.150", "H 0.456 0.716 2.381", "H 1.820 0.653 1.365", "H 0.350 -2.301 0.624", "H 1.652 -1.598 0.124", "H -0.294 3.249 -0.818", "H -0.874 1.794 -0.666", "H 1.100 1.521 -1.272", "H 1.125 0.128 -2.033"], "saddle 3": ["O -1.915 1.134 2.726", "Ge -0.395 0.762 3.534", "O 1.040 1.510 2.825", "Ge -0.303 -0.287 -3.592", "F -0.150 -1.006 3.289", "F -2.259 0.284 0.325", "N -0.580 -1.779 0.544", "O -0.871 1.636 -1.225", "O 1.433 1.437 0.132", "O 1.867 -1.078 -0.800", "H -2.010 0.809 1.779", "H -0.457 1.015 5.028", "H 1.126 1.448 1.838", "H 1.064 -1.089 -3.456", "H -0.116 0.211 -5.078", "H -1.255 -1.518 -3.857", "H -1.488 1.102 -0.598", "H -0.962 -2.679 0.241", "H -1.280 -1.007 0.381", "H 0.302 -1.581 0.029", "H -0.375 -1.809 1.553", "H -0.680 0.920 -2.162", "H 0.008 1.661 -0.749", "H 1.719 0.545 -0.191", "H 2.148 2.049 -0.103", "H 2.680 -1.585 -0.650", "H 1.710 -1.104 -1.764"], "the products' complex": ["O -0.581 2.108 0.135", "Ge -1.525 1.226 1.409", "O -1.729 -0.557 1.128", "Ge -2.290 -0.731 -2.649", "F 0.135 0.823 2.249", "F -3.131 1.570 0.477", "N 0.530 -1.681 -0.123", "O 3.672 0.652 0.152", "O 1.323 0.719 -1.351", "O 2.250 -0.762 2.031", "H -1.199 2.463 -0.525", "H -2.026 1.911 2.677", "H -2.534 -0.708 0.605", "H -1.755 0.689 -2.410", "H -3.004 -0.790 -4.012", "H -1.122 -1.732 -2.646", "H 3.253 0.165 0.903", "H 1.235 -1.806 0.619", "H -0.370 -1.391 0.322", "H 0.410 -2.542 -0.663", "H 0.844 -0.890 -0.735", "H -3.286 -1.103 -1.537", "H 3.958 1.497 0.528", "H 0.679 1.248 -0.825", "H 2.177 0.801 -0.868", "H 1.476 -0.176 2.210", "H 2.610 -1.001 2.898"]}, "run_times": ["search by a learned potential (OrbMol-v2) plus a model of solvation (27 atoms): 748 s on 32 vCPUs (AMD EPYC).", "convergence of saddles, with the descents to their ends, by B3LYP-D4 in C-PCM water, in PySCF, 7 runs (27 atoms): 94 to 2,317 s each on 8 vCPUs (AMD EPYC, Intel Xeon).", "relaxation of the lowest candidates by B3LYP-D4 in C-PCM water, in PySCF, 5 runs (27 atoms): 169 to 653 s each on 8 vCPUs (AMD EPYC, Intel Xeon).", "vibrations by B3LYP-D4 in C-PCM water, in PySCF, 8 runs (17 to 27 atoms): 161 to 1,797 s each on 16 vCPUs (AMD EPYC, Intel Xeon).", "def2-TZVPD single points in PySCF, in four functionals in SMD water, and in ωB97M-V also in C-PCM and a vacuum, 16 runs (2 to 27 atoms): 11 to 2,020 s each on 4 vCPUs (AMD EPYC).", "search by a learned potential (OrbMol-v2) plus a model of solvation, 4 runs (2 to 10 atoms): 11 to 240 s each on 4 vCPUs (AMD EPYC).", "relaxation of the lowest candidates by B3LYP-D4 in C-PCM water, in PySCF, 5 runs (2 to 17 atoms): 12 to 159 s each on 4 vCPUs (AMD EPYC).", "vibrations by B3LYP-D4 in C-PCM water, in PySCF, 4 runs (2 to 10 atoms): 7 to 172 s each on 4 vCPUs (AMD EPYC).", "search by a learned potential (OrbMol-v2) plus a model of solvation (17 atoms): 483 s on 16 vCPUs (AMD EPYC)."]}